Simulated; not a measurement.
{"subject": "Segregation of Ti in place of Ni to the coincidence interface of NiAl(110) with O-terminated α-quartz SiO2(0001)", "series": ["Guests in place of Ni at the coincidence interface of NiAl(110) with O-terminated α-quartz SiO2(0001), in which the guest changes", "Ti in place of Ni at the interfaces of NiAl (CsCl type), in which the other material or the faces that meet changes"], "method": "Plane-wave PAW r²SCAN, at a cutoff of 540 eV, with no spin–orbit coupling, zero-point energy or entropy. The periodic cell has 320 sites and one guest for every 1.74 nm² of the interface, 8.6 Å from its images. Its size is fixed, and its second interface, whose atoms are held, is 12.1 Å away across the NiAl. The learned potential PET-MAD proposed forms at the interface from 114 starts. r²SCAN relaxed 8 of those forms, mostly the likeliest to be lowest. The perfect crystal, in a cell of 128 sites, was searched likewise. Throughout, the perfect crystal included, the guest replaces one Ni atom. It may prefer another sort of site, which isn't compared here. A guest beside a vacancy wasn't tried, and a large one may lie lower there. Nor was it tried on the sites of the SiO2 or inside that, where it may lie lower. Relaxations ran to 0.015 eV/Å, looser than the program's default, on 2 k-points with a Gaussian smearing of 0.25 eV. Each energy is a single point on 14 k-points, at a smearing of 0.15 eV, with a search for lower electronic states, extrapolated to no smearing. In those the program solves a few k-points and interpolates to the rest, which isn't its default, and the search's trials take a coarser mesh. The other cells' meshes are about as dense. The other methods are such single points on r²SCAN's lowest structures, scaled to their own volume of NiAl: PBEsol (510 eV, lengths × 0.9993) and RPBE (510 eV, lengths × 1.0186). Neighbours are an element's atoms up to 1.25 times as far as its nearest. A Bader charge is left out where the program warned that the basins are ill-defined. A segregation energy is a form's energy less that of the guest's lowest form in the perfect crystal, so a negative one means that the interface binds it. Whether the guest would dissolve or precipitate isn't tested.", "known_errors": "In our tests on 6 cases at interfaces, twice the area moved the lowest segregation energy by 0.04 eV on average (8% of the mean size, and at most 0.11 eV), and the change in the work of separation by 0.07 eV on average (8% of the mean size, and at most 0.18 eV). Harder searches on other potentials found a form over 0.05 eV lower, in the bulk or at the interface, in none of 20 random cases, and on the faces in 4 of 20. None of those tests had a compound wire or SiO2. ", "lab_check": "Too few measurements could be compared to pass or fail our segregation energies at interfaces. Against the only one, a loosely measured enthalpy at Al's interface with Al₂O₃, r²SCAN bound the guest too weakly, by 57% of the measured size.", "clean_interface": {"method": "r²SCAN", "surface_cells_of_wire_and_partner": [15, 8], "angle_between_their_shortest_lattice_vectors_deg": 30.0, "wire_strain_percent": 0, "partner_principal_strains_percent": [2.9, 0.8], "wire_thickness_A": 12.1, "partner_thickness_A": 10.9, "wire_atoms_in_a_full_layer": 30, "wire_atoms_added_at_the_interface": 4, "wires_outer_layers": [{"atoms": 5, "spacing_from_the_partners_first_layer_A": 0.46}, {"atoms": 29, "spacing_from_the_partners_first_layer_A": 2.39}], "pairs_across_the_interface": {"Al-O": {"shortest_A": 1.72, "within_2.24_A": {"pairs_per_nm2": 14.4, "mean_A": 1.88}}, "Al-Si": {"shortest_A": 2.82}, "Ni-O": {"shortest_A": 2.18, "within_2.28_A": {"pairs_per_nm2": 1.1, "mean_A": 2.21}}, "Ni-Si": {"shortest_A": 3.21}}, "work_of_separation_J_m2": 5.68, "parted_face": "The faces keep the interface's own arrangement or number of atoms, so they aren't both perfect.", "work_of_adhesion_against_a_perfect_face_J_m2": 5.0, "work_of_parting_one_layer_within_the_wire_J_m2": 3.37, "bonds_that_the_partners_bare_face_formed_A": {"O-O": [1.44, 1.61, 1.61, 1.61, 1.61, 1.62, 1.62]}, "partner": "Every layer of it has distorted, by 0.31 to 1.19 Å.", "found_by": "learned potentials' searches over translations and the number of the wire's formula units, with the lowest forms relaxed in r²SCAN. The orientation and termination were chosen, and the interface was kept sharp.", "antisites": "The clean interface already has Ni on sites of the crystal's Al (1.3 to 1.6 Å from the plane). Sites here are named by their atoms in the clean cell. So a guest or vacancy in such an atom's place is really on the other sublattice, and its binding includes that antisite's removal, while the other element in its place restores the crystal's order."}, "in_the_perfect_crystal": [{"form": "in place of Ni", "r²SCAN": {"site_without_the_guest": {"neighbours": "8 Al at a mean 2.48 Å and 6 Ni at a mean 2.86 Å", "Voronoi_volume_A3": 11.7}, "guest_to_neighbours_A": {"Al": [2.6, 2.6, 2.6, 2.6, 2.6, 2.6, 2.6, 2.6], "Ni": [2.83, 2.83, 2.83, 2.83, 2.84, 2.84]}, "guest_Voronoi_volume_A3": 12.9, "largest_move_of_the_host_A": 0.12, "guest_Bader_charge_e": 0.86, "guest_Hirshfeld_moment_muB": 0.9}, "PBEsol": {"guest_Hirshfeld_moment_muB": 0.0}, "RPBE": {"guest_Hirshfeld_moment_muB": 0.1}}], "at_the_interface": [{"form": "in place of Ni, 1.4 Å from the plane", "such_places_per_nm2": 0.57, "r²SCAN": {"site_without_the_guest": {"neighbours": "1 O at a mean 2.18 Å, 6 Al at a mean 2.56 Å and 5 Ni at a mean 2.78 Å", "Voronoi_volume_A3": 12.1}, "guest_off_that_site_A": 0.56, "guest_to_neighbours_A": {"O": [2.01, 2.25], "Ni": [2.3, 2.79], "Al": [2.71, 2.74, 2.76, 2.79, 2.93, 3.04]}, "guest_Voronoi_volume_A3": 13.2, "largest_move_of_the_host_A": 0.71, "guest_Bader_charge_e": 1.36, "guest_Hirshfeld_moment_muB": 0.33, "segregation_energy_eV": -2.99}, "PBEsol": {"guest_Hirshfeld_moment_muB": 0.0}, "RPBE": {"guest_Hirshfeld_moment_muB": 0.0}}, {"form": "in place of Ni, 0.8 Å from the plane", "such_places_per_nm2": 0.57, "r²SCAN": {"site_without_the_guest": {"neighbours": "1 O at a mean 2.35 Å, 5 Al at a mean 2.46 Å and 5 Ni at a mean 2.73 Å", "Voronoi_volume_A3": 13.6}, "guest_off_that_site_A": 0.7, "guest_to_neighbours_A": {"O": [2.1, 2.15], "Ni": [2.33, 2.66], "Al": [2.68, 2.76, 2.8, 2.87, 2.97, 2.97], "Si": [2.77]}, "guest_Voronoi_volume_A3": 13.9, "largest_move_of_the_host_A": 0.81, "guest_Bader_charge_e": 1.34, "guest_Hirshfeld_moment_muB": 0.0, "segregation_energy_eV": -2.77}}, {"form": "in place of Ni, 0.7 Å from the plane", "such_places_per_nm2": 0.57, "r²SCAN": {"site_without_the_guest": {"neighbours": "5 Al at a mean 2.44 Å, 5 Ni at a mean 2.75 Å and 3 O at a mean 3.20 Å", "Voronoi_volume_A3": 13.8}, "guest_off_that_site_A": 0.77, "guest_to_neighbours_A": {"O": [2.1, 2.53], "Ni": [2.44, 3.02, 3.02, 3.03], "Al": [2.7, 2.75, 2.77, 2.83, 2.89, 3.37]}, "guest_Voronoi_volume_A3": 15.0, "largest_move_of_the_host_A": 0.73, "guest_Bader_charge_e": 1.27, "guest_Hirshfeld_moment_muB": 0.94, "segregation_energy_eV": -2.36}}, {"form": "in place of Ni, 1.6 Å from the plane", "such_places_per_nm2": 0.57, "r²SCAN": {"site_without_the_guest": {"neighbours": "5 Ni at a mean 2.43 Å and 5 Al at a mean 2.67 Å", "Voronoi_volume_A3": 14.8}, "guest_off_that_site_A": 0.56, "guest_to_neighbours_A": {"O": [2.23], "Ni": [2.48, 2.49, 2.51, 2.55, 2.64], "Al": [2.75, 2.92, 3.05, 3.11, 3.11]}, "guest_Voronoi_volume_A3": 15.3, "largest_move_of_the_host_A": 0.99, "guest_Bader_charge_e": 1.42, "guest_Hirshfeld_moment_muB": 0.0, "segregation_energy_eV": -2.32}}, {"form": "in place of Ni, 0.7 Å from the plane", "such_places_per_nm2": 0.57, "r²SCAN": {"site_without_the_guest": {"neighbours": "1 O at a mean 2.24 Å, 6 Al at a mean 2.52 Å and 3 Ni at a mean 2.77 Å", "Voronoi_volume_A3": 13.5}, "guest_off_that_site_A": 0.93, "guest_to_neighbours_A": {"O": [2.04, 2.06], "Ni": [2.38, 2.74], "Al": [2.62, 2.76, 2.89, 2.93, 3.01, 3.03]}, "guest_Voronoi_volume_A3": 14.4, "largest_move_of_the_host_A": 1.08, "guest_Bader_charge_e": 1.37, "guest_Hirshfeld_moment_muB": 0.41, "segregation_energy_eV": -2.26}}, {"form": "in place of Ni, 0.9 Å from the plane", "such_places_per_nm2": 0.57, "r²SCAN": {"site_without_the_guest": {"neighbours": "5 Al at a mean 2.39 Å, 6 Ni at a mean 2.65 Å and 3 O at a mean 3.41 Å", "Voronoi_volume_A3": 11.9}, "guest_off_that_site_A": 0.92, "guest_to_neighbours_A": {"O": [2.04], "Ni": [2.3, 2.39, 2.58], "Al": [2.76, 2.84, 2.87, 2.9, 3.08, 3.39]}, "guest_Voronoi_volume_A3": 14.4, "largest_move_of_the_host_A": 1.76, "guest_Bader_charge_e": 1.37, "guest_Hirshfeld_moment_muB": 0.0, "segregation_energy_eV": -2.13}}, {"form": "in place of Ni, 3.4 Å from the plane (the tightest site)", "such_places_per_nm2": 0.57, "r²SCAN": {"site_without_the_guest": {"neighbours": "7 Ni at a mean 2.79 Å and 7 Al at a mean 2.46 Å", "Voronoi_volume_A3": 11.4}, "guest_off_that_site_A": 0.57, "guest_to_neighbours_A": {"Ni": [2.29, 2.38, 2.45, 2.69], "Al": [2.59, 2.61, 2.68, 2.7, 2.76, 2.8, 2.93]}, "guest_Voronoi_volume_A3": 12.9, "largest_move_of_the_host_A": 0.83, "guest_Bader_charge_e": 1.14, "guest_Hirshfeld_moment_muB": 0.0, "segregation_energy_eV": -1.26}}, {"form": "in place of Ni, 0.6 Å from the plane (the roomiest site)", "such_places_per_nm2": 0.57, "r²SCAN": {"site_without_the_guest": {"neighbours": "6 Al at a mean 2.50 Å and 4 Ni at a mean 2.80 Å", "Voronoi_volume_A3": 15.5}, "guest_off_that_site_A": 0.85, "guest_to_neighbours_A": {"O": [2.41], "Al": [2.71, 2.73, 2.83, 2.92, 2.93, 2.97], "Ni": [2.98, 3.08, 3.15, 3.31]}, "guest_Voronoi_volume_A3": 17.9, "largest_move_of_the_host_A": 0.39, "guest_Hirshfeld_moment_muB": 1.44, "segregation_energy_eV": -0.99}}], "lowest_form": {"segregation_energy_eV": {"r²SCAN": -2.99, "PBEsol": -2.84, "RPBE": -2.67}, "agreement": "The methods agree on the sign. In r²SCAN, PBEsol and RPBE the interface binds the guest. They span 0.32 eV, or 11% of the largest."}, "cohesion": {"method": "The cell is parted between its two materials by 13 Å of vacuum, with a dipole correction, and relaxed. The change in the work of separation is the guest's energy on the faces less that in its lowest form at the interface (Rice and Wang's measure), so a positive one strengthens it and a negative one embrittles it. This is ideal brittle parting, with no plasticity, and it matters only as far as the guest gathers there. r²SCAN relaxed 4 of the potential's forms on the faces. The two materials stay joined at the cell's second interface.", "lab_check": "This sort missed its lab check, of the sign of a guest's effect on adhesion. With the guest in the lowest form that counted on either face, r²SCAN (in some cases r²SCAN+rVV10) had the right sign in 12 of 13 cases where it lowers a measured adhesion, and in 6 of 11 where it raises one (3 of 11 before we found values on oxides' faces unsound, and stopped counting them). With the guest kept on the wire's face those were 9 of 13 and 9 of 11. Most of the measurements are loose, and a bare face can be far more reactive than a real one.", "doubts": ["The bare oxygen-rich face is far more reactive than a real one, and the lowest way of pairing its oxygens wasn't searched for.", "Some of these results are doubtful; see the notes after them."], "with_the_guest_on_the_face_of_the_wire": {"form": "in place of Ni, 1.8 Å beneath the outermost plane of the face of NiAl, though open to the vacuum", "r²SCAN": {"site_without_the_guest": {"neighbours": "5 Ni at a mean 2.51 Å and 5 Al at a mean 2.72 Å"}, "guest_to_neighbours_A": {"Ni": [2.46, 2.47, 2.49, 2.54, 2.56], "Al": [2.84, 2.87, 2.98, 3.05, 3.12]}, "largest_move_of_the_host_A": 0.56, "guest_Bader_charge_e": 1.35, "guest_Hirshfeld_moment_muB": 0.01, "change_in_work_function_eV": 0.03, "segregation_energy_eV": -2.86}, "PBEsol": {"guest_Hirshfeld_moment_muB": 0.0}, "RPBE": {"guest_Hirshfeld_moment_muB": 0.0}, "change_in_work_of_separation_eV_per_guest": {"r²SCAN": 0.13, "PBEsol": 0.17, "RPBE": 0.29}, "at_this_coverage": {"r²SCAN": {"J_m2": 0.01, "percent_of_the_clean_work": 0.2}}, "agreement": "The methods agree on the sign. In r²SCAN, PBEsol and RPBE it raises the work of this parting, which may not be the easiest. They span 0.16 eV, or 55% of the largest."}, "with_the_guest_on_the_face_of_the_other_material": "No value is given. That parting may be the easier one.", "notes_on_the_results": {"doubts": ["In r²SCAN, PBEsol and RPBE, on the faces, the cell without the guest is magnetic, and the guest can change its moments.", "The clean NiAl parts more easily within itself, so this isn't where the joint would break, and its own atoms may also gain by staying on the other face.", "So its faces are metastable, and the value of a guest that disturbs them is unsure by up to about 1.0 eV."]}}, "structure": {"about": "The lowest form at the interface, relaxed in r²SCAN, in Å, from the guest outwards. The interface is normal to z.", "cell": [[8.591, 0.0, 0.0], [0.0, 20.248, 0.0], [-0.206, -1.118, 22.998]], "atoms": "Ti 0.00 0.00 0.00; O -0.68 0.11 1.89; O 1.29 -1.22 1.38; Ni 1.17 1.89 -0.60; Al -1.67 2.08 -0.45; Al 1.40 -2.35 -0.11; Al 1.25 0.02 -2.46; Si 0.63 -0.45 2.67; Ni 2.72 -0.09 -0.62; Al -1.72 -2.14 -0.53; Al -1.55 -0.08 -2.49; Ni -2.95 0.01 -0.63; Al -2.50 -0.29 1.70; Ni -0.05 -2.05 -2.26; Ni -0.26 1.97 -2.57; O 1.52 0.76 3.30; Al 1.96 2.97 1.27; Ni -0.14 3.90 -0.59; O -2.86 1.14 2.54; Ni 2.67 -2.08 -2.36; O 0.10 -1.33 3.93; Ni -0.32 -4.11 -0.52; Ni 2.73 2.01 -2.50; O -2.42 -1.52 3.29; Ni -3.06 1.96 -2.50; Ni -3.13 -2.09 -2.46; Ni -0.18 -0.04 -4.50; Al 4.04 1.99 -0.22; O 3.60 2.35 1.68; Al 4.17 -2.08 -0.15; O -4.12 -1.59 1.63; O -0.58 -4.25 2.06; Al 4.11 -0.05 -2.48; O 1.30 3.89 2.54; Al 1.21 4.00 -2.50; Ni 2.66 4.09 -0.68; Al 1.22 -4.13 -2.40; Si -1.39 -1.35 4.58; Al -1.60 4.02 -2.47; Al 1.23 -2.07 -4.41; Al 1.24 1.98 -4.50; Ni -3.05 4.00 -0.65; Ni 2.82 -4.20 -0.59; Al -1.62 -4.15 -2.50; Al -1.59 -2.09 -4.43; Al -1.64 1.95 -4.52; Ni 2.66 -0.02 -4.46; Ni -3.10 -4.15 -0.65; Si -3.70 -2.55 2.88; Si 2.35 1.24 4.64; Si -3.96 2.18 2.94; Ni -3.04 -0.09 -4.47; O 1.69 -3.96 3.32; Al -2.13 -4.81 1.46; O -1.77 0.02 5.33; O -3.24 -4.00 2.52; O -1.39 2.64 4.94; Si 0.60 -5.04 2.78; Si 0.39 5.19 2.62; O -0.09 5.80 1.14; O 3.85 1.57 4.21; O -3.29 3.60 3.37; O -0.96 4.81 3.40; Ni -0.22 3.99 -4.48; Ni -0.18 -4.11 -4.46; O 2.38 -0.01 5.66; Al 1.22 6.04 -0.28; O 1.80 2.62 5.30; O 3.83 -2.61 4.09; Si -2.01 3.98 4.28; Al 1.06 -6.09 -0.28; Al -1.63 6.02 -0.04; Al 4.13 4.00 -2.52; O -1.55 -2.63 5.51; Al 4.09 -4.12 -2.55; Al 4.06 -2.08 -4.47; Si 2.63 -3.60 4.58; Al 4.13 1.97 -4.49; Si -1.61 1.47 6.04; O 1.25 -6.11 1.71; Ni -0.28 6.07 -2.26; Ni -1.74 -6.24 -0.44; Ni 2.67 4.02 -4.46; Ni 2.61 -4.10 -4.46; Al 1.24 -0.05 -6.49; O 1.91 -2.72 5.73; Ni -0.20 -6.15 -2.49; Ni -3.02 4.00 -4.46; Al -1.63 -0.06 -6.53; Ni -3.05 -4.09 -4.51; Ni -0.17 -2.07 -6.50; Ni -0.23 1.95 -6.54; Si 2.16 -1.34 6.55; Ni 2.72 6.05 -2.43; Ni 2.66 -6.11 -2.41; O -0.29 1.35 6.98; O -0.01 -5.86 4.05; Ni -3.04 6.03 -2.39; Ni 2.61 -2.08 -6.45; Al 4.16 5.97 -0.30; O 1.26 6.39 3.30; Ni 2.73 1.98 -6.47; Ni -3.11 -6.16 -2.57; O -3.12 6.66 0.99; Ni -3.07 -2.09 -6.46; O 0.79 -1.09 7.37; Ni -3.05 1.96 -6.57; O -2.42 -6.44 3.10; Al 4.24 -6.24 -0.16; Si 2.45 3.98 5.95; Al 1.21 6.03 -4.41; O 2.93 5.07 4.82; Al -1.61 6.05 -4.39; Al 4.10 -0.06 -6.47; Al 1.21 4.00 -6.43; Al 1.22 -6.13 -4.52; O -2.91 1.79 6.93; Si -2.03 -3.92 6.35; O -2.21 -5.18 5.38; Al -1.60 3.99 -6.49; O -2.42 5.01 5.45; Al -1.63 -6.13 -4.55; Al 1.21 -4.10 -6.54; O 3.12 -5.01 5.18; Si -1.50 -6.30 4.47; Al -1.62 -4.10 -6.53; O 3.85 -6.76 1.90; Al 2.28 -7.58 1.56; Si 0.27 0.29 8.07; Si 2.67 6.50 4.10; Ni -0.15 8.13 -0.69; Ni -0.18 -8.12 -0.83; O 1.28 4.61 6.87; O 3.49 -1.52 7.48; Ni 2.69 7.97 -0.55; Al 1.28 8.03 -2.49; Al 4.14 6.03 -4.44; O 3.74 3.58 6.82; Ni 2.60 -8.14 -0.67; Ni -0.11 -0.05 -8.57; O 3.85 7.02 3.07; O -3.45 -3.56 7.04; O -0.91 -4.26 7.44; Al 4.07 -6.12 -4.55; Al -1.70 8.14 -2.39; Al 4.14 4.00 -6.45; Al -1.66 -8.44 1.03; Al 1.28 -8.17 -2.67; Al 4.07 -4.12 -6.50; Al 1.30 2.00 -8.37; Al -1.63 -8.18 -2.66; Si -3.63 -7.53 2.81; Ni -0.25 6.05 -6.42; Ni -3.12 -8.21 -0.87; Al -1.66 -2.04 -8.43; O -0.43 -8.56 2.26; Ni 2.69 0.00 -8.45; Si -3.74 7.81 2.03; Al 1.28 -2.05 -8.59; Al -1.66 1.95 -8.56; O 1.56 0.87 8.81; Ni -0.21 -6.14 -6.57; Si -1.96 6.44 6.04; O -1.43 7.48 4.92; O 1.37 -5.59 7.05; O -0.95 -0.03 9.07; Si 2.62 -6.14 6.23; Si -3.81 2.83 7.80; Ni -3.17 -0.03 -8.57; Ni 2.70 6.02 -6.41; Ni -0.21 8.06 -4.47; Ni -3.00 6.02 -6.44; Ni 2.61 -6.14 -6.56; Al 4.14 8.04 -2.44; O -2.56 8.57 2.86; Ni -0.18 -8.18 -4.65; O -1.52 -7.72 5.21; O 1.91 -8.72 3.06; Ni -0.19 3.96 -8.59; Al 4.01 -8.15 -2.67; Si -4.06 -2.57 8.16; O -2.79 -1.85 8.88; O 2.07 -7.48 5.47; Ni -3.06 -6.14 -6.57; O -0.77 6.26 7.10; Si 0.37 -4.94 8.13; O -3.04 -8.79 2.07; Ni -0.24 -4.06 -8.63; Al 4.04 -2.11 -8.38; Ni 2.69 8.01 -4.48; O 2.51 7.60 5.27; Ni 2.61 4.02 -8.33; Si 0.37 5.46 7.90; Ni -3.05 8.05 -4.47; O 1.12 -3.74 8.89; Al 4.12 2.03 -8.58; Ni 2.65 -8.14 -4.73; O 4.07 8.85 1.04; O 1.11 9.64 1.40; Ni -2.94 4.01 -8.45; O -2.84 3.88 8.57; Ni -3.09 -8.15 -4.63; Ni 2.64 -4.14 -8.57; Si -1.59 8.88 4.14; O 3.97 1.97 8.91; O 4.22 -8.01 4.17; Ni -3.10 -4.09 -8.56; Si 2.75 -8.57 4.51; O -0.34 4.52 9.01; Si 0.53 -9.77 2.61; Si -1.84 -1.07 9.90; Al 1.17 -10.08 -0.31; O -0.12 9.49 3.72; Si 2.73 1.40 9.77; O -3.30 7.00 6.74; Ni -1.58 10.14 -0.78; Al 1.20 6.02 -8.32; Ni -0.08 10.07 -2.61; O 3.90 -6.50 7.13; Ni 0.00 1.93 -10.24; Al 1.22 8.06 -6.53; Al -1.63 8.06 -6.59; O 3.72 -3.42 9.26; Ni -0.36 -2.10 -10.34; Al -1.59 0.03 -10.45; Al -1.62 6.01 -8.57; Al 1.19 -6.13 -8.59; Ni 2.70 10.01 -2.34; Al -1.66 -6.09 -8.57; Al 1.20 -8.18 -6.71; Al -1.63 -8.16 -6.67; Si -1.74 4.15 9.75; Ni 2.49 1.69 -10.33; Si 2.27 -3.47 9.98; Ni -3.17 10.10 -2.60; Ni -3.16 -1.93 -10.25; Ni 3.05 -1.44 -10.37; O 1.29 6.60 8.62; Al 4.21 10.11 -0.28; O -0.08 -6.09 9.16; Si -1.92 -9.00 6.11; O 2.09 2.68 10.57; O -0.80 -1.85 10.94; Al 4.19 5.99 -8.39; Al 1.28 10.06 -4.59; Si 2.51 8.97 6.09; Al 1.03 -0.14 -11.08; O -1.58 2.83 10.66; O 1.93 -2.12 10.79; O 3.13 4.98 9.50; Al 4.14 8.05 -6.55; Al -1.63 10.07 -4.58; O -2.46 -6.88 8.52; Al 4.05 -6.13 -8.51; O 3.25 0.30 10.82; Al 4.11 -8.18 -6.69; Al -1.69 3.84 -10.61; Al 1.24 -3.97 -10.62; O -2.78 -0.41 11.08; Al 1.46 3.87 -10.69; O 1.11 9.09 6.90; Al -1.82 -3.93 -10.71; O 2.66 -10.05 5.06; Si -3.80 -7.55 7.97; O -0.63 -9.22 7.06; O -3.27 -8.72 6.96; Ni 4.09 3.84 -10.19; O -2.24 -10.28 5.16; Al 4.06 10.06 -4.60; Si 2.64 6.50 9.48; Al -4.18 0.41 -11.03; Si -1.52 -6.52 9.79; Ni -0.24 8.04 -8.72; Ni 0.06 5.90 -10.30; Si -3.83 8.05 7.83; Ni -0.26 -5.88 -10.44; Ni 2.68 5.92 -10.10; Ni 2.68 8.01 -8.54; O -2.19 -5.29 10.56; Al 3.96 -3.91 -10.66; Ni -0.29 -8.14 -8.85; Ni -0.21 10.06 -6.63; Al 3.28 4.03 10.90; O 3.79 9.09 7.07; O -2.25 5.36 10.72; O 2.34 -4.73 11.04; O 3.86 7.39 8.96; Ni 2.66 -8.18 -8.73; Ni -2.97 8.03 -8.80; Ni 2.68 10.05 -6.67; Ni -3.01 -8.16 -8.79; Ni 2.69 -6.07 -10.43; Ni -3.05 10.08 -6.65; Ni -3.26 -6.04 -10.39; O -2.56 8.72 8.53; Ni -3.29 5.89 -10.49; O 1.72 -9.19 8.46; Si 0.47 -10.05 7.90; O 3.88 -8.05 9.20; Al 1.32 7.89 -10.63; O -0.25 9.61 9.21; Al 1.25 10.04 -8.66; O -1.11 7.79 10.75; O 2.38 7.11 11.01; Al -1.61 10.06 -8.65; O -1.26 -7.78 10.80; Si -1.62 9.00 9.81; Si 2.61 -8.86 9.78; Al 1.20 -8.05 -10.75; Al -1.59 7.74 -11.07; Al -1.65 -7.92 -11.02; O 1.65 -8.12 10.87; Al 4.02 7.97 -10.64; Al 4.10 10.05 -8.69; Al 4.13 -8.15 -10.73; Ni -0.10 10.07 -10.55; Ni -3.05 9.93 -10.55; Ni 2.61 10.17 -10.65; O 3.27 -10.03 10.72; O -2.44 -10.26 10.82"}, "run_times": ["relaxations with the learned potential PET-MAD, which propose the guest's sites, 3 runs (128 to 320 atoms): 52 to 2,867 s each on 16 vCPUs (AMD EPYC).", "r²SCAN relaxation, 3 runs (128 atoms): 129 to 1,844 s each on 8 vCPUs (AMD EPYC, Intel Xeon).", "r²SCAN single point, with a search for lower electronic states, in the DFT code, 11 runs (128 to 320 atoms): 41 to 649 s each on one H100.", "r²SCAN single point, with a search for lower electronic states, in the DFT code, 2 runs (128 atoms): 735 to 852 s each on 16 vCPUs (Intel Xeon).", "PBEsol stresses of the perfect crystal, for its lattice, in the DFT code (2 atoms): 5 s on 16 vCPUs (AMD EPYC).", "PBEsol single point, with a search for lower electronic states, in the DFT code (128 atoms): 393 s on 16 vCPUs (AMD EPYC).", "PBEsol single point, with a search for lower electronic states, in the DFT code, 3 runs (128 to 320 atoms): 19 to 124 s each on one H200.", "RPBE stresses of the perfect crystal, for its lattice, in the DFT code (2 atoms): 7 s on 16 vCPUs (AMD EPYC).", "RPBE single point, with a search for lower electronic states, in the DFT code (128 atoms): 1,266 s on 16 vCPUs (AMD EPYC 9755).", "RPBE single point, with a search for lower electronic states, in the DFT code, 4 runs (128 to 320 atoms): 23 to 174 s each on one H100.", "r²SCAN relaxation, 2 runs (320 atoms): 22 to 61 s each on one H200.", "r²SCAN relaxation, 13 runs (320 atoms): 395 to 1,295 s each on 16 vCPUs (AMD EPYC, AMD EPYC 9755, Intel Xeon).", "r²SCAN single point, with a search for lower electronic states, in the DFT code, 2 runs (320 atoms): 98 to 514 s each on one H200.", "r²SCAN relaxation, 13 runs (320 atoms): 22 to 172 s each on one H100.", "r²SCAN single point, with a search for lower electronic states, in the DFT code, in which at least one calculation stopped for want of memory, 4 runs (320 atoms): 1,275 to 3,951 s each on 32 vCPUs (Intel Xeon).", "r²SCAN single point, with a search for lower electronic states, in the DFT code, 3 runs (320 atoms): 1,755 to 2,344 s each on 32 vCPUs (AMD EPYC, Intel Xeon).", "PBEsol single point, with a search for lower electronic states, in the DFT code, 3 runs (320 atoms): 45 to 144 s each on one H100.", "RPBE single point, with a search for lower electronic states, in the DFT code, 2 runs (320 atoms): 40 to 150 s each on one H200."]}